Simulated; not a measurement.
{"film": "amorphous In–Ga–Zn oxide (In:Ga:Zn = 2:1:3)", "defect": "one added H", "method": "Plane-wave PAW DFT in VASP 6.6.1, with the potentials In_d, Ga_d_GW, Zn, O and H, at 450 eV, in a periodic amorphous cell of about 72 metal atoms, made self-consistent at the one k-point (¼, ¼, ¼). Each run begins with a rough one in PBEsol, which in a charged cell gives a BRMIX warning, as it starts from neutral atoms. Every run is a single point at a structure that r²SCAN relaxed in our DFT code, in a cell that a learned potential had quenched. A defect's structure is a minimum from a search about one site. It needn't be the lowest there, nor its charge the stable one. The cell has one defect for about 100 O, and a uniform background cancels any charge. Its O are matched to the perfect film's by the least movement, which also names any vacant site, and a distance from the defect is from the nearest of that site and its H. The O K edge is the absorption of X-rays by one O's 1s electron, in the dipole approximation, as the mean of three polarisations. The cell is made self-consistent, without spin, with a whole 1s electron or half of one taken from that O and from the cell, in the meta-GGA r²SCAN or LAK. With that density held, the empty levels are found at four special k-points. A line's energy is its level, plus the cost in total energy of the whole hole in the same functional, plus one constant for each method, which puts crystalline ZnO's highest peak at 537.6 eV, the median of seven published spectra, which span 1.1 eV. Lines are Gaussians, 1 eV wide at half height, and there are no vibrations or excitations of a second electron. Everything is for 528 to 548 eV. The edge is where the cross-section first reaches 0.25 Mb, the mean energy is weighted by it, and a peak is a maximum that stands out by 3% of the highest. An initial-state shift is the depth of r²SCAN's 1s level with no hole, less the mean in the perfect cell. For that, the levels of the half of the atoms that lie furthest from the defect are aligned with the perfect cell's. The O is the hydroxyl's, or at a vacancy the one within 4 Å whose level the vacancy changes most, up or down. It's compared with the O at the same site of the perfect film. A film's spectrum would be the mean over all its O. The initial-state shifts aren't corrected for the charged defect's periodic images or background. In, Ga and Zn count as bonded to O within 2.65, 2.35 and 2.5 Å, and to H within 2.45, 2.2 and 2.25, and H to O within 1.3.", "film's_making": "The film is modelled by 7 cubic, periodic and stoichiometric cells of 162 atoms, with no surface and no hydrogen of their own. A learned potential cooled each from a melt, at 10 K/ps from 1,900 to 700 K, at no pressure. 3 more of this film's cells were dropped for beginning to crystallise. r²SCAN relaxed the cells to zero pressure, though a cube keeps a shear stress of about 1 GPa, and aged them: it put a vacancy (neutral, and +2) or a proton at each O, or a hydride beside each metal atom, relaxed, undid that and relaxed again, and kept any form that was over 0.04 eV lower with no O–O or metal–metal bond. A wider search can still find lower ones. A sputtered or ALD film isn't made so, and its structure may differ.", "known_errors": "At three sites in r²SCAN with a whole hole, a 3×3×3 mesh in place of the four k-points changed the cross-section by 1% on average, and moved the edge and peaks by at most 0.1 eV, though a faint peak can come or go. No larger cell was tried, and no second code has repeated a spectrum.", "lab_check": "Six measured peaks of crystalline β-Ga₂O₃, In₂O₃ and Mg(OH)₂ were compared with our nearest ones. On the scale that we had fixed beforehand, from the highest peaks of ZnO and MgO, r²SCAN's with a whole hole were 1.0 eV off on average, or 30% of the peaks' spacing, which misses our bar of 15%. That matched different peaks of MgO, so after seeing the spectra we set the scale here on ZnO alone. On it the miss is 0.5 eV (15%) with a whole hole in either functional, which is no fresh test. Half a hole does as well on the oxides, but gives no separate first peak in the hydroxide. The heights weren't checked, and we found no measured spectrum of a film like these or of a defect.", "series": "O K edges: added H atoms in amorphous In–Ga–Zn oxide (In:Ga:Zn = 2:1:3)", "cell": {"name": "cell 5, site 88", "atoms_with_no_defect": "In24 Ga12 Zn36 O90", "side_Å": 12.71, "film's_density_g/cm³": 6.06}, "charge": "+1", "hydrogen_is": "a hydroxyl", "atoms_within_4_Å_of_the_defect_or_described_below,_by_their_numbers_in_this_cell,_xyz_in_Å": "H 162: 0.00 0.00 0.00; O 127: 0.64 -0.69 0.27; O 92: -1.32 1.54 -0.64; Zn 57: 2.12 -0.44 -1.13; In 19: -0.75 -2.36 0.97; In 0: 0.86 -0.04 2.55; O 160: -1.11 -0.80 2.45; O 125: 0.67 1.90 2.03; Zn 61: -0.81 2.58 1.05; O 88: -1.51 -2.39 -0.92; Zn 62: -0.17 -2.07 -2.20; O 124: 2.69 1.37 -1.00; Ga 25: -3.14 1.09 -0.69; O 119: 1.65 -1.37 -2.69; In 21: -0.86 2.45 -2.57; O 108: 0.96 1.67 -3.22; O 98: 2.72 -1.04 2.48; O 115: 1.15 -3.51 0.99; O 114: 3.79 -1.01 -0.20; O 151: -1.01 -1.05 -3.67; Zn 67: 0.78 -0.11 -3.89; O 94: -3.75 0.85 1.02", "O": "atom 127", "is": "a hydroxyl's O", "neighbours_(and_how_many_O_each_metal_has)": "Zn at 2.06 Å (4 O), In at 2.28 Å (5 O), In at 2.38 Å (5 O); H at 0.981 Å", "from_the_defect_Å": 0.98, "in_the_perfect_film": "Zn at 1.98 Å (4 O), In at 2.15 Å (5 O), In at 2.20 Å (5 O), In at 2.27 Å (6 O)", "moved_from_there_Å": 0.64, "initial-state_shift_in_r²SCAN_eV": 0.95, "of_which_the_change_from_the_perfect_film_eV": 1.1, "absorption_in_the_perfect_film": {"cross-section_in_Mb_at_every_0.5_eV_from_528_eV": {"r²SCAN, whole hole": "0.00 0.00 0.00 0.00 0.01 0.03 0.08 0.17 0.36 0.70 1.10 1.24 1.02 0.72 0.56 0.52 0.56 0.58 0.58 0.63 0.69 0.70 0.64 0.60 0.61 0.61 0.60 0.56 0.45 0.36 0.37 0.40 0.41 0.38 0.35 0.33 0.33 0.33 0.36 0.36 0.34", "r²SCAN, half a hole": "0.00 0.00 0.00 0.01 0.03 0.06 0.12 0.24 0.42 0.69 1.04 1.24 1.12 0.86 0.69 0.65 0.66 0.64 0.67 0.74 0.84 0.84 0.75 0.73 0.77 0.79 0.78 0.66 0.51 0.47 0.50 0.51 0.49 0.44 0.40 0.38 0.37 0.41 0.42 0.39 0.39", "LAK, whole hole": "0.00 0.00 0.00 0.00 0.01 0.03 0.08 0.18 0.39 0.75 1.09 1.15 0.95 0.71 0.58 0.52 0.54 0.55 0.56 0.62 0.66 0.64 0.59 0.56 0.57 0.56 0.56 0.54 0.45 0.38 0.40 0.42 0.40 0.37 0.34 0.32 0.32 0.33 0.35 0.35 0.33"}, "peaks_in_eV_(and_Mb)": {"r²SCAN, whole hole": "533.4 (1.24), 538.3 (0.70), 543.8 (0.41)", "r²SCAN, half a hole": "533.5 (1.25), 538.2 (0.86), 540.7 (0.79), 543.4 (0.51), 546.9 (0.42)", "LAK, whole hole": "533.3 (1.17), 538.0 (0.66), 543.5 (0.42)"}, "edge_eV": {"r²SCAN, whole hole": 531.76, "r²SCAN, half a hole": 531.54, "LAK, whole hole": 531.71}, "mean_energy_eV": {"r²SCAN, whole hole": 538.45, "r²SCAN, half a hole": 538.59, "LAK, whole hole": 538.43}}, "absorption_with_the_defect": {"cross-section_in_Mb_at_every_0.5_eV_from_528_eV": {"r²SCAN, whole hole": "0.00 0.00 0.00 0.00 0.00 0.00 0.00 0.00 0.01 0.04 0.11 0.27 0.56 0.93 1.11 1.09 1.05 1.01 0.98 1.13 1.25 1.10 0.87 0.72 0.65 0.64 0.59 0.53 0.48 0.44 0.40 0.37 0.35 0.35 0.35 0.35 0.34 0.33 0.33 0.33 0.32", "r²SCAN, half a hole": "0.00 0.00 0.00 0.00 0.00 0.00 0.00 0.01 0.03 0.08 0.16 0.29 0.47 0.67 0.80 0.82 0.79 0.72 0.69 0.81 1.12 1.42 1.46 1.33 1.14 0.94 0.81 0.74 0.71 0.63 0.54 0.48 0.45 0.44 0.43 0.41 0.39 0.39 0.39 0.39 0.37", "LAK, whole hole": "0.00 0.00 0.00 0.00 0.00 0.00 0.00 0.00 0.01 0.04 0.11 0.25 0.56 0.93 1.15 1.15 1.09 1.05 0.97 1.07 1.19 1.05 0.81 0.68 0.61 0.60 0.56 0.51 0.47 0.43 0.40 0.37 0.36 0.36 0.35 0.35 0.34 0.33 0.33 0.32 0.31"}, "peaks_in_eV_(and_Mb)": {"r²SCAN, whole hole": "535.1 (1.12), 538.0 (1.25)", "r²SCAN, half a hole": "535.3 (0.82), 538.8 (1.47)", "LAK, whole hole": "535.2 (1.17), 538.0 (1.19)"}, "edge_eV": {"r²SCAN, whole hole": 533.46, "r²SCAN, half a hole": 533.36, "LAK, whole hole": 533.49}, "mean_energy_eV": {"r²SCAN, whole hole": 539.09, "r²SCAN, half a hole": 539.75, "LAK, whole hole": 539.06}}, "change_from_the_perfect_film_eV": {"edge": {"r²SCAN, whole hole": 1.7, "r²SCAN, half a hole": 1.81, "LAK, whole hole": 1.78}, "mean energy": {"r²SCAN, whole hole": 0.64, "r²SCAN, half a hole": 1.16, "LAK, whole hole": 0.63}}, "run_times": ["r²SCAN ground state, with core levels and field gradients, in VASP, 2 runs (162 to 163 atoms): 600 to 735 s each on 16 vCPUs (AMD EPYC, Intel Xeon).", "r²SCAN single point with a core hole, and its absorption at that density, in VASP, 2 runs (162 to 163 atoms): 2,018 to 2,558 s each on 16 vCPUs (AMD EPYC, Intel Xeon).", "r²SCAN single point with half a core hole, and its absorption at that density, in VASP, 2 runs (162 to 163 atoms): 2,079 to 2,255 s each on 16 vCPUs (Intel Xeon).", "LAK single point with a core hole, and its absorption at that density, in VASP, 2 runs (162 to 163 atoms): 1,534 to 2,230 s each on 16 vCPUs (Intel Xeon).", "LAK ground state, with core levels and field gradients, in VASP, 2 runs (162 to 163 atoms): 759 to 900 s each on 16 vCPUs (AMD EPYC)."]}